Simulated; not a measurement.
{"formula": "CuRu2(P2O7)2", "space_group": "P-1", "property": "magnetic ground state among collinear orders", "method": {"name": "r²SCAN", "program": "dft", "known_error": "On oxides and halides that come out as metals without a U in our tests, it told rightly whether a magnet has a net moment or is an antiferromagnet in 25 of 44, and gave moments to 32 of 38 that have no magnetic order. Its competing phases and elements may have used one too. Put on one zero, their energies agreed within 0.13 meV per atom in nine of ten, but about one magnetic run in fifty ended in another state."}, "notes": ["The moments are spins alone, and a site's is that within a sphere whose radius is about 0.4 of its atom's shortest bond. That holds only a third to three quarters of a 4d or 5d ion's spin.", "A label such as Ru1 counts that element's sites, in the structure's order.", "r²SCAN binds monovalent Cu in oxides too weakly against divalent Cu and the metal, by about 0.1 eV for each Cu atom in our test against measurement. So it makes Cu₂O unstable against CuO and Cu, though the real one is stable.", "Without a U, r²SCAN can turn an insulating oxide or halide with moments into a metal.", "r²SCAN can give a metal moments that are too large, or that the real one lacks, and can choose the wrong order."], "caution": "Some of these results are doubtful; see the notes after them.", "structure": {"cell": {"a": 4.82, "b": 6.767, "c": 8.178, "alpha": 92.75, "beta": 92.12, "gamma": 107.6}, "sites": [["Cu", "1a", 0, 0, 0], ["Ru", "1b", 0, 0, 0.5], ["Ru", "1e", 0.5, 0.5, 0], ["P", "2i", 0.0363, 0.66, 0.7695], ["P", "2i", 0.3833, 0.7471, 0.3134], ["O", "2i", 0.1467, 0.8473, 0.6707], ["O", "2i", 0.1241, 0.2858, 0.0804], ["O", "2i", 0.1772, 0.8804, 0.3216], ["O", "2i", 0.1961, 0.5125, 0.343], ["O", "2i", 0.2802, 0.5753, 0.817], ["O", "2i", 0.3839, 0.2151, 0.5496], ["O", "2i", 0.4869, 0.751, 0.1389]], "relaxed_in": "r²SCAN", "starting_structure": "a calculated one from the Materials Project"}, "values": {"magnetic_order": "ferromagnetic", "kind_of_order_is_decided_in_this_method": true, "net_moment_μB_per_formula_unit": 3.0, "magnetisation_T": 0.14, "site_moments_μB": {"Cu": 0.16, "Ru1": 0.95, "Ru2": 0.72, "O3": 0.06, "O5": 0.04, "O6": 0.04}, "spin_polarisation_at_fermi_level_percent": -100, "whole_band_gap_of_the_insulating_spin_eV": 2.08, "list_of_orders": [{"order": "parallel spins", "energy_meV_per_magnetic_atom": 0}, {"order": "spins opposed in all of the Ru1–Ru1 pairs at 4.82 Å, all of the Ru1–Ru2 pairs at 5.20 Å and all at 5.58 Å", "energy_meV_per_magnetic_atom": 5.6}, {"order": "spins opposed in none of the Ru1–Ru1 pairs at 4.82 Å, half of the Ru1–Ru2 pairs at 5.20 Å and half at 5.58 Å", "energy_meV_per_magnetic_atom": 6.5}]}, "ground_state": {"method": "r²SCAN", "program": "dft", "energy_above_hull_meV_per_atom": 18}, "notes_on_the_results": {"notes": ["By their coarse meshes of k-points, the list's energies can be several meV off.", "The polarisation is averaged over about 0.1 eV, and is negative since it favours the minority spin.", "This is the lowest state found from 21 collinear starts. The list's distances and energies, per Ru, are from rougher runs with fewer k-points, on the structure relaxed from parallel spins. With the two compared states relaxed and with the full k-points, the best other state lies 4.2 meV per Ru higher. The list leaves out further states, from +6.7 up.", "The ground state's Fermi level lies about 0.8 eV below a gap of about 0.8 eV, with 3 holes between them for every 21 atoms. It is a half-metal, with its gap in the majority spin.", "The ground state leaves out spin–orbit coupling, which is strong on Ru, and can change or remove the moments, and with them the order and any gap."]}}